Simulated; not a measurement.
{"formula": "YPd2Zn2", "space_group": "I4/mmm", "property": "optical response and colour of a metal", "method": {"name": "r²SCAN", "program": "dft", "known_error": "In our tests on 21 metals, its reflectance near 633 nm missed the measured one by 4 percentage points in the median, but by 19 to 28 in copper, TiN and AuAl₂, and in an earlier test by 38 in VN."}, "notes": ["The spectrum is that of independent particles, without local fields or spin–orbit coupling. The free electrons' damping isn't calculated, but taken as 0.1 eV. The transitions between bands are smeared by 0.1 eV, and their lifetimes, which would smooth peaks and dips, are left out.", "A reflectance is a flat surface's at normal incidence, and the colour is that of its mirror reflection in daylight. They and ε are means over polarisations. The film is free-standing and has that mean ε, and the sunlight is AM1.5G. The sphere is far smaller than the wavelength, and a value for a range is a mean over photon energy.", "The lowest plasmon is taken as the first energy at which ε₁ rises through zero with an ε₂ under 2, or under 5 if that zero is sharp. The strongest peak of energy loss can lie far higher. Over 8 eV ε₁ often grazes zero, so the plasmon can be many eV wide, and another zero could have counted. Its energy hasn't been tested against measurement."], "structure": {"cell": {"a": 3.855, "c": 12.14}, "sites": [["Y", "2a", 0, 0, 0], ["Pd", "4e", 0, 0, 0.3895], ["Zn", "4d", 0, 0.5, 0.25]], "relaxed_in": "r²SCAN", "starting_structure": "a calculated one from the Alexandria database"}, "values": {"unscreened_plasma_energy_of_free_electrons_eV": 5.76, "least_unscreened_plasma_energy_over_polarisations_eV": 5.33, "polarisation_of_plasmon_and_onset": "across c", "lowest_plasmon_eV": 10.16, "interband_onset_eV": null, "reflectance_percent": {"450 nm": 47, "550 nm": 65, "633 nm": 74, "650 nm": 75}, "permittivity_at_633_nm": {"ε1": -13, "ε2": 11}, "interband_ε2": {"0.5 eV": 51, "0.75 eV": 54, "1 eV": 58, "1.25 eV": 27, "1.5 eV": 17, "2 eV": 9.5, "3 eV": 8.2, "5 eV": 5.6}, "plasmonic_quality_−ε1/ε2_at_633_nm": 1.2, "colour_CIELAB": {"L*": 84, "a*": 3, "b*": 17, "C*": 17}, "sunlight_absorbed_by_an_opaque_piece_percent": 29, "daylight_through_a_10_nm_film_percent": 41, "width_of_hyperbolic_range_eV": 0.0, "absorption_of_a_small_sphere_in_water_um2_per_um3": {"400 to 700 nm": 27, "700 to 1350 nm": 3.3}, "mean_interband_ε2_from_800_to_2500_nm": 42}, "ground_state": {"method": "r²SCAN", "program": "dft", "energy_above_hull_meV_per_atom": 82, "magnetic_order": "none"}, "notes_on_the_results": {"notes": ["The free electrons' plasma energy is 5.76 eV (6.0 across c and 5.3 along c). The plasmon is given for light polarised across c, where the crystal conducts best. With the transitions between bands, the lowest plasmon lies at 10.16 eV, where that polarisation's ε₁ rises through zero and ε₂, with the free electrons' part, is 1.3.", "Up to 8 eV, the mean ε₂ of the transitions between bands has local peaks of 8.8 at 3.2 eV and 8.9 at 4.3 eV. For light polarised across c, the ε₂ of the transitions between bands is already over 1 at 0.3 eV, the lowest energy that is looked at, so no onset is given. A clear window, in which it stays under 1 just above the plasmon, is looked for only where the plasmon lies under 5 eV.", "The absorption of a small sphere of it in water has no strong, clear peak between 0.5 and 5 eV, but rises to 95 μm² per μm³ by 5 eV. The sphere's plasmon needs ε₁ near −3.5 and a small ε₂.", "From 3.78 eV to 4.18 eV, ε₁ is negative for one polarisation and positive for another. But to count as hyperbolic it has to be larger in size than ε₂ in both, and no such range is 0.05 eV wide. Within that stretch it comes nearest at 3.92 eV, where ε is −0.96 + 6.4i across c and 1.1 + 7.5i along c."]}, "run_times": {"this_property": ["r²SCAN single point with independent-particle optics (5 atoms, 800 k-points, 400-point k-mesh for the optics, 82 bands, k·p interpolation between the k-points): 45 s on 4 vCPUs (Intel Xeon)."]}}